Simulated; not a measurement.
{"formula": "KSmP2S6", "space_group": "P2_1", "property": "dielectric response", "method": {"name": "r²SCAN perturbation theory, at 0 K", "program": "our DFT code", "known_error": "In our tests against measurements, in r²SCAN, electronic permittivities of main-group and closed-shell compounds were typically 4% too high (65 crystals), and static ones under 20 were 4% off (85, mostly measured at room temperature), but no tested crystal had 4f in the core without being an oxide."}, "notes": ["The indices and the reflectance, at normal incidence, hold well below the gap and above the vibrations, and the polarisability is by Clausius and Mossotti's relation. A single permittivity is a mean over directions, and the single index and the reflectance follow from the mean electronic permittivity. The principal indices are listed lowest first, and the birefringence is their spread.", "Tensors have x along a and y in the plane of a and b, and a Born tensor is that of the atom at its site's listed position, with a row for each direction of the field. An element's sites are numbered in the structure's order.", "The listed frequencies are harmonic, at Γ and transverse, with each degenerate set given once. Stability away from Γ wasn't calculated.", "The static permittivity is for a cell that keeps its shape, so it leaves out any part from a piezoelectric strain.", "The remaining notes are on the crystal's structure and ground state.", "Sm is calculated as trivalent, with its 4f electrons held in the core, so their moment and levels are left out. Its PAW file is pslibrary's, regenerated with an added f projector that was set by agreement with VASP.", "Sm's empty 4f level may really lie below the conduction band, and narrow the gap.", "The gap in r²SCAN is usually too narrow, unless a real 4f level lies inside it."], "structure": {"cell": {"a": 6.544, "b": 7.438, "c": 10.055, "beta": 92.9}, "sites": [["K", "2a", 0.1908, 0, 0.5008], ["Sm", "2a", 0.2866, 0.2254, 0.9972], ["P", "2a", 0.1729, 0.714, 0.8298], ["P", "2a", 0.3002, 0.4917, 0.7098], ["S", "2a", 0.0953, 0.2999, 0.2512], ["S", "2a", 0.0974, 0.2919, 0.7318], ["S", "2a", 0.1344, 0.5992, 0.0124], ["S", "2a", 0.3322, 0.5789, 0.5268], ["S", "2a", 0.3986, 0.9059, 0.8344], ["S", "2a", 0.4445, 0.923, 0.1728]], "relaxed_in": "r²SCAN", "starting_structure": "a calculated one from the Open Quantum Materials Database"}, "values": {"static_permittivity": 8.16, "electronic_permittivity": 4.7, "ionic_permittivity": 3.45, "refractive_index": 2.17, "principal_refractive_indices": [2.113, 2.188, 2.204], "birefringence": 0.092, "reflectance_below_the_gap": 0.136, "electronic_polarisability_Å3_per_formula_unit": 32.2, "static_permittivity_tensor": [[8.68, 0, 0.08], [0, 8.14, 0], [0.08, 0, 7.65]], "electronic_permittivity_tensor": [[4.86, 0, 0.04], [0, 4.79, 0], [0.04, 0, 4.47]], "born_charges_e": [{"site": "K", "mean": 1.31, "tensor": [[1.18, 0.02, 0.09], [-0.05, 1.14, -0.05], [0.02, -0.21, 1.6]]}, {"site": "Sm", "mean": 3.42, "tensor": [[3.92, -0.25, 0.02], [-0.23, 3.77, -0.55], [-0.13, -0.57, 2.59]]}, {"site": "P1", "mean": 1.95, "tensor": [[2.82, 0.61, 0.21], [0.53, 1.99, -0.61], [0.28, 0.07, 1.04]]}, {"site": "P2", "mean": 2.23, "tensor": [[1.73, 0.09, 0.25], [0.39, 1.85, -0.27], [0.08, -0.75, 3.1]]}, {"site": "S1", "mean": -1.39, "tensor": [[-2.08, -0.29, 0.11], [-0.45, -1.01, -0.04], [-0.02, 0.09, -1.08]]}, {"site": "S2", "mean": -1.38, "tensor": [[-1.1, -0.45, -0.18], [-0.49, -1.69, 0.27], [-0.19, 0.1, -1.35]]}, {"site": "S3", "mean": -1.53, "tensor": [[-1.91, 0.3, 0.25], [0.43, -1.59, 0.22], [0.22, 0.21, -1.1]]}, {"site": "S4", "mean": -1.44, "tensor": [[-0.88, 0.01, 0.28], [0.02, -0.95, 0.29], [0.35, 0.57, -2.49]]}, {"site": "S5", "mean": -1.65, "tensor": [[-1.9, -0.49, -0.43], [-0.53, -2.2, -0.42], [-0.28, -0.26, -0.85]]}, {"site": "S6", "mean": -1.51, "tensor": [[-1.77, 0.24, -0.59], [0.17, -1.31, -0.12], [-0.33, -0.01, -1.46]]}], "infrared_active_frequencies_cm-1": [60, 63, 75, 78, 80, 81, 91, 92, 99, 107, 107, 114, 117, 119, 120, 125, 128, 140, 141, 149, 152, 155, 157, 167, 170, 176, 177, 196, 196, 205, 212, 231, 234, 238, 251, 258, 259, 260, 265, 280, 281, 291, 292, 379, 380, 439, 444, 532, 539, 544, 555, 573, 575, 604, 609, 657, 662], "permittivity_that_each_adds": [0.09, 0.01, 0.01, 0.01, 0.02, 0.2, 0.14, 0.01, 0.33, 0.01, 0.1, 0.07, 0.25, 0.31, 0.1, 0.11, 0.39, 0.01, 0.1, 0.01, 0.17, 0.0, 0.01, 0.06, 0.04, 0.03, 0.0, 0.02, 0.0, 0.01, 0.0, 0.0, 0.05, 0.0, 0.06, 0.07, 0.01, 0.0, 0.01, 0.04, 0.04, 0.12, 0.04, 0.01, 0.01, 0.04, 0.02, 0.07, 0.01, 0.03, 0.03, 0.02, 0.02, 0.0, 0.06, 0.07, 0.02], "other_optical_frequencies_cm-1": [], "highest_polar_longitudinal_frequency_cm-1": 674}, "ground_state": {"method": "r²SCAN", "program": "our DFT code", "energy_above_hull_meV_per_atom": 0, "magnetic_order_without_4f_moments": "none"}, "notes_on_the_results": {"notes": ["Of the 3.45 that the ions add to the mean permittivity, 0.39 comes from the vibration at 128 cm⁻¹ (kinetic energy 48% S, 23% K, 18% Sm and 11% P), 0.33 from that at 99 cm⁻¹ (65% K, 16% S and 15% Sm) and 0.31 from that at 119 cm⁻¹ (45% S, 27% K, 17% P and 11% Sm). The lowest vibration that adds 0.1 or more is at 81 cm⁻¹ (41% Sm, 37% S and 14% P), and adds 0.20. The polar vibrations' mean frequency, weighted by what each adds and taken over inverse squares, is 126 cm⁻¹. That leaves out those under 63 cm⁻¹, which together add only 0.09.", "The lowest optical vibration's kinetic energy is 43% K, 40% S and 14% Sm, and the highest one's 63% P and 37% S."]}, "run_times": {"this_property": ["Our DFT code, r²SCAN DFPT Γ-point phonons, permittivity and Born charges with their ground state (20 atoms, 36 k-points, 144-point k-mesh for the field's response in a reduced basis): 12 min on 16 vCPUs (AMD EPYC)."]}}